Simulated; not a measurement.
{"formula": "CuVO3", "space_group": "R-3", "property": "point defect", "of": {"defect": "Cl on O's site"}, "method": {"name": "HSE06 supercell at one k-point, with the atoms held where r²SCAN left them after a search in PBEsol, and corrected for its size", "program": "VASP 6.6.1, with our DFT code for the band gap and the permittivities, and pydefect 0.10.1 for the correction", "known_error": "Twenty donors' levels were 0.13 eV from measured ones on average, but the eight deeper than 0.1 eV were 0.3 off and the worst 1.2."}, "notes": ["Charges from +1 to −1 were calculated, in a supercell of 80 atoms whose images lie 9.9 Å apart. There, at one mean-value k-point, away from Γ, VASP relaxed ten defect structures with PBEsol, and then, with r²SCAN, the best at each charge that the defect held. A relaxation stops, often at its first step in the second functional, once it is predicted to gain under 4 meV more in the first or 8 meV in the second, and that gain is counted. One that runs out of steps may have up to 50 meV left. The size correction (after Kumagai and Oba) uses a static permittivity of 17 to 46 by axis.", "Only the nearest neighbours are listed, so longer bonds may be left out.", "The remaining notes are on the crystal's structure and ground state.", "r²SCAN puts Cu's and Ag's filled d levels too high, so such a compound's gap is typically 0.8 to 1.5 eV too narrow, and can close."], "caution": "Some of these results are doubtful; see the notes after them.", "structure": {"cell": {"a": 4.929, "c": 14.059}, "sites": [["Cu", "6c", 0, 0, 0.1415], ["V", "6c", 0, 0, 0.3552], ["O", "18f", 0.0078, 0.37, 0.9237]], "relaxed_in": "r²SCAN", "starting_structure": "a calculated one from the Materials Project"}, "values": {"host_band_gap_eV": 1.45, "stable_charges": [1, 0], "further_charges_may_be_stable": true, "transition_levels": [{"charges": "+1/0", "above_valence_band_eV": 0.49, "below_conduction_band_eV": 0.96}]}, "ground_state": {"method": "r²SCAN", "program": "our DFT code", "energy_above_hull_meV_per_atom": 0, "magnetic_order": "none"}, "notes_on_the_results": {"notes": ["VASP then ran HSE06 on three of the defect's structures and on the perfect cell, with the atoms held. Those are the states that were stable in r²SCAN or might become so, and the hybrid hasn't tested any other charge. The valence-band top is the perfect cell's highest level, moved by r²SCAN's step from its k-point to the true top, and the gap of 1.5 eV is HSE06's by our DFT code.", "A charge of −1 isn't counted, since its last carriers may belong to the host, and stay near the defect only in so small a cell. But it may be a real state of the defect.", "As the Fermi level rises through the gap, the defect's charge seems to go from +1 to 0, then −1. (+1/0) lies 0.49 eV above the valence-band top and 0.96 eV below the conduction-band bottom. (0/−1) isn't settled, and came out 1.25 eV above the valence-band top and 0.21 eV below the conduction-band bottom.", "Counting from the valence-band top, the study from r²SCAN's energies, in the same gap, has (+1/0) at 0.98 eV.", "At a charge of +1, it has 2 Cu at 2.19 to 2.31 Å and 2 V at 2.32 to 2.43 Å, where O had 2 V at 1.77 to 2.07 Å and 2 Cu at 2.02 to 2.24 Å, and lies 0.3 Å off the site. At a charge of 0, with one unpaired electron and 51% of the atoms' spin on one V, it has 2 Cu at 2.20 to 2.31 Å and 2 V at 2.31 to 2.42 Å, where O had 2 V at 1.77 to 2.07 Å and 2 Cu at 2.02 to 2.24 Å, and lies 0.3 Å off the site. At a charge of −1, it has 2 Cu at 2.21 to 2.32 Å and 2 V at 2.36 to 2.42 Å, where O had 2 V at 1.77 to 2.07 Å and 2 Cu at 2.02 to 2.24 Å, and lies 0.3 Å off the site.", "At a charge of 0, HSE06 leaves a force of 1.2 eV/Å, net of any in the perfect cell, on an atom, so that state might gain up to some tenths of an eV by relaxing.", "At a charge of −1 the extra electrons spread widely from each of the search's usual starting structures that settled in PBEsol, whose conduction band lies too low. So four distorted starting structures were relaxed again at a k-point where that band lies 0.07 eV higher. None gave a settled structure with those electrons localised in the gap. A DX centre isn't ruled out."]}, "run_times": {"this_property": ["Our DFT code, r²SCAN single point (10 atoms, 98 k-points): 5 s on 4 vCPUs (AMD EPYC).", "Our DFT code, HSE06 single point with band energies (10 atoms, 196 k-points, bands at 6 k-points): 85 s on 16 vCPUs (AMD EPYC).", "Our DFT code, r²SCAN single point with band energies (10 atoms, 200 k-points, bands at 4 k-points): 5 s on 4 vCPUs (AMD EPYC).", "Our DFT code, r²SCAN DFPT Γ-point phonons, permittivity and Born charges with their ground state (10 atoms, 432 k-points, further k-points of its own for the field's response): 3.4 min on 4 vCPUs (Intel Xeon Platinum 8259CL).", "pydefect, finite-size charge corrections, 10 runs: 2 to 3 s each on 4 vCPUs (AMD EPYC), summing to 24 s.", "Its runs, timed or not, include those on the perfect crystal, and the semilocal search for the defect's structures."]}}